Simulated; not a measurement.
{"formula": "CrAuSn4", "space_group": "P4/mcc", "property": "Bader charges", "method": {"name": "r²SCAN, with Bader's analysis of the density", "program": "our DFT code", "known_error": "In our tests on over 100 crystals, our DFT code's and VASP's mean charges of an element differed by 0.01 e in the median, and by about 0.3 e at most, in perchlorates, where our DFT code's match a calculation with all the electrons."}, "notes": ["A Bader charge is not an oxidation state: in a salt it's usually smaller, and in an alloy it also counts how the atoms share the space.", "Our own script averages the atoms' charges, and gives any maximum of the density on a bond between two like atoms of a non-metal or metalloid to those atoms.", "Electrons between the atoms, as in an electride, count as an atom's unless the density has a maximum there.", "The values leave out spin–orbit coupling.", "The remaining notes are on the crystal's structure and ground state.", "r²SCAN puts the magnetic metals Cr, Fe and Co too low in energy beside many of their compounds, so one that has been made can seem unstable, most of all where that element is among its competing phases. r²SCAN puts grey tin, the reference for Sn, about 0.1 eV per atom too far below white tin, the metal (against the real difference in Mehl et al., arXiv:2010.07168). So a metal's formation energy can be about 0.1 eV too high for each Sn atom, as our fit to measured intermetallics also finds, with a wide scatter. That changes its energy above the hull only where elemental Sn is a competing phase.", "r²SCAN can give a metal moments that are too large, or that the real one lacks, and can choose the wrong order."], "structure": {"cell": {"a": 6.874, "c": 5.74}, "sites": [["Cr", "2a", 0, 0, 0.25], ["Au", "2d", 0.5, 0.5, 0], ["Sn", "8m", 0.1358, 0.3286, 0]], "relaxed_in": "r²SCAN", "starting_structure": "a calculated one from the Alexandria database"}, "values": {"mean_charges_e": {"Cr": 0.32, "Au": -0.62, "Sn": 0.07}, "mean_basin_volumes_Å3": {"Cr": 13.8, "Au": 23.7, "Sn": 24.5}}, "ground_state": {"method": "r²SCAN", "program": "our DFT code", "energy_above_hull_meV_per_atom": 89, "magnetic_order": "antiferromagnetic"}, "run_times": {"this_property": ["Our DFT code, r²SCAN single point with Bader charges (12 atoms, 300 k-points, spin-polarised): 63 s on 16 vCPUs (AMD EPYC)."]}}